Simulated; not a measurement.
{"film": "amorphous In–Ga–Zn oxide (In:Ga:Zn = 4:1:1)", "defect": "an oxygen vacancy", "method": "Plane-wave PAW DFT in VASP 6.6.1, with the potentials In_d, Ga_d_GW, Zn, O and H, at 450 eV, in a periodic amorphous cell of about 72 metal atoms, made self-consistent at the one k-point (¼, ¼, ¼). Each run begins with a rough one in PBEsol, which in a charged cell gives a BRMIX warning, as it starts from neutral atoms. Every run is a single point at a structure that r²SCAN relaxed in our DFT code, in a cell that a learned potential had quenched. A defect's structure is a minimum from a search about one site. It needn't be the lowest there, nor its charge the stable one. The cell has one defect for about 100 O, and a uniform background cancels any charge. Its O are matched to the perfect film's by the least movement, which also names any vacant site, and a distance from the defect is from the nearest of that site and its H. The O K edge is the absorption of X-rays by one O's 1s electron, in the dipole approximation, as the mean of three polarisations. The cell is made self-consistent, without spin, with a whole 1s electron or half of one taken from that O and from the cell, in the meta-GGA r²SCAN or LAK. With that density held, the empty levels are found at four special k-points. A line's energy is its level, plus the cost in total energy of the whole hole in the same functional, plus one constant for each method, which puts crystalline ZnO's highest peak at 537.6 eV, the median of seven published spectra, which span 1.1 eV. Lines are Gaussians, 1 eV wide at half height, and there are no vibrations or excitations of a second electron. Everything is for 528 to 548 eV. The edge is where the cross-section first reaches 0.25 Mb, the mean energy is weighted by it, and a peak is a maximum that stands out by 3% of the highest. An initial-state shift is the depth of r²SCAN's 1s level with no hole, less the mean in the perfect cell. For that, the levels of the half of the atoms that lie furthest from the defect are aligned with the perfect cell's. The O is the hydroxyl's, or at a vacancy the one within 4 Å whose level the vacancy changes most, up or down. It's compared with the O at the same site of the perfect film. A film's spectrum would be the mean over all its O. The initial-state shifts aren't corrected for the charged defect's periodic images or background. In, Ga and Zn count as bonded to O within 2.65, 2.35 and 2.5 Å, and to H within 2.45, 2.2 and 2.25, and H to O within 1.3.", "film's_making": "The film is modelled by 7 cubic, periodic and stoichiometric cells of 174 atoms, with no surface and no hydrogen of their own. A learned potential cooled each from a melt, at 10 K/ps from 1,900 to 700 K, at no pressure. 1 more of this film's cells was dropped for beginning to crystallise. r²SCAN relaxed the cells to zero pressure, though a cube keeps a shear stress of about 1 GPa, and aged them: it put a vacancy (neutral, and +2) or a proton at each O, or a hydride beside each metal atom, relaxed, undid that and relaxed again, and kept any form that was over 0.04 eV lower with no O–O or metal–metal bond. A wider search can still find lower ones. A sputtered or ALD film isn't made so, and its structure may differ.", "known_errors": "At three sites in r²SCAN with a whole hole, a 3×3×3 mesh in place of the four k-points changed the cross-section by 1% on average, and moved the edge and peaks by at most 0.1 eV, though a faint peak can come or go. No larger cell was tried, and no second code has repeated a spectrum.", "lab_check": "Six measured peaks of crystalline β-Ga₂O₃, In₂O₃ and Mg(OH)₂ were compared with our nearest ones. On the scale that we had fixed beforehand, from the highest peaks of ZnO and MgO, r²SCAN's with a whole hole were 1.0 eV off on average, or 30% of the peaks' spacing, which misses our bar of 15%. That matched different peaks of MgO, so after seeing the spectra we set the scale here on ZnO alone. On it the miss is 0.5 eV (15%) with a whole hole in either functional, which is no fresh test. Half a hole does as well on the oxides, but gives no separate first peak in the hydroxide. The heights weren't checked, and we found no measured spectrum of a film like these or of a defect.", "series": "O K edges: oxygen vacancies in amorphous In–Ga–Zn oxide (In:Ga:Zn = 4:1:1)", "cell": {"name": "cell 4, site 98", "atoms_with_no_defect": "In48 Ga12 Zn12 O102", "side_Å": 13.05, "film's_density_g/cm³": 6.37}, "charge": "+2", "metals_about_the_vacant_site_in_the_perfect_film": "In3Zn", "atoms_within_4_Å_of_the_defect_or_described_below,_by_their_numbers_in_this_cell,_xyz_in_Å": "the vacant site: 0.00 0.00 0.00; O 98: -2.03 1.01 -0.05; In 37: -1.95 -0.79 -1.06; O 103: 0.90 0.86 2.04; In 17: -0.78 1.89 1.33; In 22: 1.49 1.51 -1.30; Zn 62: 1.27 -1.85 1.13; O 76: -1.94 -1.64 1.26; O 73: -0.58 -1.82 -2.17; O 157: 0.39 2.98 -0.04; O 116: 2.51 -0.22 -1.85; O 95: 1.37 -2.80 -0.47; Zn 61: 1.47 -1.82 -2.20; O 111: 3.05 -0.90 1.10; O 142: 2.84 1.80 0.26; Ga 54: 2.76 0.82 1.86; O 118: 0.30 1.84 -2.92; O 99: 0.58 -1.87 2.86; O 131: -1.89 0.87 2.99; Ga 53: -2.99 -0.41 2.17; O 134: -2.54 0.51 -2.81; In 3: 0.15 0.28 3.92", "O": "atom 103", "is": "the most changed O within 4 Å", "neighbours_(and_how_many_O_each_metal_has)": "Ga at 1.87 Å (5 O), In at 2.10 Å (6 O), In at 2.10 Å (5 O)", "from_the_defect_Å": 2.39, "in_the_perfect_film": "Ga at 1.85 Å (5 O), In at 2.07 Å (6 O), In at 2.17 Å (6 O)", "moved_from_there_Å": 0.47, "initial-state_shift_in_r²SCAN_eV": 0.51, "of_which_the_change_from_the_perfect_film_eV": 0.53, "absorption_in_the_perfect_film": {"cross-section_in_Mb_at_every_0.5_eV_from_528_eV": {"r²SCAN, whole hole": "0.00 0.00 0.00 0.00 0.00 0.01 0.03 0.06 0.15 0.35 0.66 1.01 1.20 1.02 0.83 0.79 0.74 0.71 0.66 0.64 0.67 0.74 0.73 0.66 0.62 0.58 0.54 0.50 0.44 0.39 0.37 0.34 0.30 0.26 0.25 0.27 0.32 0.33 0.33 0.35 0.33", "r²SCAN, half a hole": "0.00 0.00 0.00 0.00 0.01 0.03 0.05 0.09 0.20 0.35 0.57 0.85 1.00 1.01 0.98 0.93 0.92 0.87 0.79 0.76 0.86 0.90 0.85 0.83 0.80 0.75 0.72 0.66 0.56 0.52 0.49 0.41 0.34 0.30 0.32 0.36 0.36 0.35 0.38 0.37 0.34", "LAK, whole hole": "0.00 0.00 0.00 0.00 0.00 0.01 0.03 0.06 0.14 0.34 0.63 0.97 1.17 1.00 0.83 0.79 0.74 0.69 0.63 0.60 0.63 0.70 0.70 0.64 0.61 0.57 0.53 0.49 0.43 0.38 0.36 0.34 0.30 0.25 0.24 0.26 0.30 0.32 0.32 0.34 0.33"}, "peaks_in_eV_(and_Mb)": {"r²SCAN, whole hole": "534.0 (1.20), 538.7 (0.75)", "r²SCAN, half a hole": "534.2 (1.02), 538.4 (0.91), 547.2 (0.39)", "LAK, whole hole": "534.0 (1.17), 538.7 (0.72)"}, "edge_eV": {"r²SCAN, whole hole": 532.3, "r²SCAN, half a hole": 532.19, "LAK, whole hole": 532.32}, "mean_energy_eV": {"r²SCAN, whole hole": 538.47, "r²SCAN, half a hole": 538.74, "LAK, whole hole": 538.47}}, "absorption_with_the_defect": {"cross-section_in_Mb_at_every_0.5_eV_from_528_eV": {"r²SCAN, whole hole": "0.00 0.00 0.00 0.00 0.00 0.01 0.03 0.10 0.22 0.43 0.71 0.99 1.24 1.16 0.82 0.63 0.71 0.79 0.70 0.61 0.58 0.54 0.60 0.61 0.55 0.50 0.46 0.44 0.43 0.40 0.39 0.39 0.37 0.34 0.35 0.37 0.42 0.46 0.45 0.42 0.40", "r²SCAN, half a hole": "0.00 0.00 0.00 0.00 0.01 0.03 0.07 0.15 0.27 0.43 0.60 0.83 1.13 1.19 0.96 0.86 0.93 0.97 0.87 0.76 0.65 0.68 0.77 0.75 0.69 0.62 0.57 0.56 0.54 0.53 0.52 0.48 0.42 0.40 0.41 0.46 0.50 0.51 0.49 0.47 0.43", "LAK, whole hole": "0.00 0.00 0.00 0.00 0.00 0.01 0.04 0.11 0.24 0.43 0.69 0.97 1.22 1.14 0.80 0.63 0.70 0.77 0.67 0.58 0.54 0.50 0.56 0.60 0.53 0.48 0.45 0.44 0.42 0.39 0.38 0.39 0.37 0.35 0.35 0.37 0.42 0.46 0.45 0.42 0.40"}, "peaks_in_eV_(and_Mb)": {"r²SCAN, whole hole": "534.1 (1.26), 536.5 (0.79), 539.3 (0.62), 546.6 (0.47)", "r²SCAN, half a hole": "534.3 (1.21), 536.3 (0.98), 539.1 (0.78), 546.3 (0.51)", "LAK, whole hole": "534.1 (1.24), 536.4 (0.77), 539.4 (0.60), 546.6 (0.46)"}, "edge_eV": {"r²SCAN, whole hole": 532.08, "r²SCAN, half a hole": 531.95, "LAK, whole hole": 532.04}, "mean_energy_eV": {"r²SCAN, whole hole": 538.69, "r²SCAN, half a hole": 538.89, "LAK, whole hole": 538.69}}, "change_from_the_perfect_film_eV": {"edge": {"r²SCAN, whole hole": -0.22, "r²SCAN, half a hole": -0.24, "LAK, whole hole": -0.28}, "mean energy": {"r²SCAN, whole hole": 0.22, "r²SCAN, half a hole": 0.15, "LAK, whole hole": 0.22}}, "run_times": ["r²SCAN ground state, with core levels and field gradients, in VASP, 2 runs (173 to 174 atoms): 521 to 749 s each on 16 vCPUs (AMD EPYC).", "r²SCAN single point with a core hole, and its absorption at that density, in VASP, 2 runs (173 to 174 atoms): 2,232 to 2,735 s each on 16 vCPUs (AMD EPYC, Intel Xeon).", "r²SCAN single point with half a core hole, and its absorption at that density, in VASP, 2 runs (173 to 174 atoms): 1,738 to 2,272 s each on 16 vCPUs (AMD EPYC, Intel Xeon).", "LAK single point with a core hole, and its absorption at that density, in VASP, 2 runs (173 to 174 atoms): 2,740 to 3,223 s each on 16 vCPUs (AMD EPYC, Intel Xeon).", "LAK ground state, with core levels and field gradients, in VASP, 2 runs (173 to 174 atoms): 736 to 993 s each on 16 vCPUs (AMD EPYC, Intel Xeon)."]}